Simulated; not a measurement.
{"material": "A free film of polar orthorhombic (Pmn2₁) HfO2 with (011) faces, 4 layers of cations thick, at its crystal's own lattice, bare", "series": ["A free film of HfO2 with faces that come from the fluorite cube's {111}, 4 layers of cations thick, at its crystal's own lattice, bare. What changes is the phase and its face.", "A free film of polar orthorhombic (Pmn2₁) HfO2 with (011) faces, at its crystal's own lattice, bare. What changes is the thickness."], "method": "Plane-wave PAW DFT in VASP 6.6.1, with static nuclei and a 600 eV cutoff, on a neutral periodic film of Hf16O32 with 14 Å of vacuum and a dipole correction. It was cut from the crystal's r²SCAN+rVV10 structure (indexed on a cell of 3.406, 5.131 and 3.787 Å at 90.0°, 90.0° and 90.0°), with a face of 6.811 × 7.230 Å at 61.9°. Energies are on a 1×2 k-mesh that is shifted off Γ. Levels are on a 2×2 one with Γ, which can miss a band's edge, and so are HSE06's energies, as differences from r²SCAN+rVV10's. One-shot HSE06 is HSE06's energy and levels on r²SCAN+rVV10's orbitals, without self-consistency. There is no vibrational energy, substrate or electrode. The learned potential PET-MAD, with an electrostatic term of ours, relaxed 631 arrangements of a face on 1 cut between the layers of cations, with the inside held, and then 40 whole films. It also relaxed 1 start made from the forms that like films take at another thickness or strain, in a smaller cell or in a like compound. With steps from PET-MAD, r²SCAN+rVV10 relaxed 2 structures, and this is the lowest. The others ended +0.00 eV from it. One that only DFT keeps may have little or no barrier against leaving its phase. No larger cell was searched, and no other phase unless this film or a like one fell into it. Every atom was free, with no symmetry. The other functionals' values are single points on that structure and on its crystal's. By our own marks, a film keeps its phase if at most a twentieth of its middle layers' bonds break, as few are new, and as vectors they lie within 0.35 Å of the crystal's on average. A bond that moves by over 1.2 Å counts as broken.", "known_errors": ["r²SCAN+rVV10's bare surface energies, as means over Wulff shapes, against 17 measured on oxides, nearly all by calorimetry on powders: 28% off on average (our mark is 25%), and 7 are too large in size; the changes between them are 79% off (mark 50%), and 37 of 49 go the right way. This missed our marks. The measurements disagree too: monoclinic ZrO2 has 3.45 J/m² by its heat of solution (Radha et al., 2009), and 1.93 by that of adsorbing water (Drazin and Castro, 2015).", "r²SCAN+rVV10's shifts of the outer atoms, against 18 from diffraction on TiO2, Al2O3, MgO and ZnO: 64% off on average (our mark is 40%), and 12 are too large in size; 16 of 18 have the right sign. This missed our marks.", "The crystals' ionisation energies in HSE06, one-shot or self-consistent, against 9 from photoemission on oxides and GaN: 7% off on average (our mark is 10%), and 3 are too large in size; the changes between them are 71% off (mark 50%), and 24 of 27 go the right way. This missed our marks.", "A search with twice the effort, from another seed, found a lower form, by over 0.02 J/m², in 0 of 40 bare films that keep their phase. The largest gain was 0.00 J/m², or 0% of their mean surface energy.", "The records give the forms so found, but a film with no such start may have missed as much.", "In PBEsol, Quantum ESPRESSO's energies for each area differ from VASP's by 1.1% on average, in 82 of our bare films.", "On average over the 348 of our bare HfO2 films that had both, one-shot HSE06 differs from self-consistent HSE06 by 0.3% in the energy for each area, +0.05 eV (+0.6%) in the ionisation energy and +0.13 eV (+2.5%) in the gap.", "Another code, our DFT code, with its own PAW files, puts the polar, antipolar and tetragonal crystals' r²SCAN+rVV10 energies over the monoclinic's within 2.1 meV per cation of VASP's, and within 3.5%."], "doubts": ["Some of these results are doubtful; see the notes after them."], "thickness_at_the_crystal's_density_nm": 1.22, "r²SCAN+rVV10_phase": "Of the 78 bonds that its middle has as cut, it has broken 10, and it has made 5 new. As vectors they lie 0.69 Å from the crystal's. The coordination there is 6.7. So it has left its phase, as it was cut. Of the compound's crystals that we calculated, each turned and strained to fit, the nearest to its middle is monoclinic (P2₁/c), with the atoms a root-mean-square 0.13 Å off, and the next is non-polar orthorhombic (Pbcn), at 0.38 Å.", "energies": {"about": "The film's energy over that of its crystal, for the area of its two faces, so it's their mean.", "excess_energy_J_per_m2": {"r²SCAN+rVV10": 1.273, "r²SCAN": 0.987, "PBEsol": 0.938, "LDA": 1.2, "one-shot HSE06": 0.816, "HSE06": 0.813, "spread_as_percent_of_the_main_value": 36}, "the_compound's_usual_phase": "monoclinic (P2₁/c)", "the_film's_energy_over_that_phase's_crystal_meV_per_cation": {"r²SCAN+rVV10": 541.5, "r²SCAN": 459.5, "PBEsol": 433.1, "LDA": 507.6, "one-shot HSE06": 412.7, "HSE06": 411.2}, "its_own_crystal's_part_of_that_meV_per_cation": {"r²SCAN+rVV10": 109.9, "r²SCAN": 125.0, "PBEsol": 115.1, "LDA": 101.0, "one-shot HSE06": 136.2, "HSE06": 135.6}}, "r²SCAN+rVV10_stress": {"about": "The film's stress beyond its crystal's, as the mean of its two faces. It's positive where a face would shrink, and x is along the cell's first axis.", "excess_stress_N_per_m": {"xx": 6.04, "yy": -0.51, "xy": -1.73}}, "r²SCAN+rVV10_polarisation": {"the_crystal's_bound_charge_by_formal_charges": "1.33 e on each face of the cell (49 μC/cm²), positive on the top"}, "levels_eV": {"the_top's_vacuum_over_the_bottom's": {"r²SCAN+rVV10": 0.0, "r²SCAN": 0.0, "PBEsol": 0.0, "LDA": 0.0, "HSE06": 0.0}, "about_the_edges": "Against the vacuum beside each face. The film's own edges are its last filled and first empty levels, wherever in the film they lie.", "the_film's_own_edges": {"r²SCAN+rVV10": {"top": {"ionisation_energy": 6.79, "electron_affinity": 2.44}, "bottom": {"ionisation_energy": 6.79, "electron_affinity": 2.45}, "gap": 4.35}, "one-shot HSE06": {"top": {"ionisation_energy": 7.55, "electron_affinity": 1.97}, "bottom": {"ionisation_energy": 7.55, "electron_affinity": 1.97}, "gap": 5.58}, "HSE06": {"top": {"ionisation_energy": 7.49, "electron_affinity": 2.03}, "bottom": {"ionisation_energy": 7.49, "electron_affinity": 2.03}, "gap": 5.46}}}, "r²SCAN+rVV10_structure": {"about": "Coordinations are Hoppe's effective ones, with their weighted bond lengths. An anion's charge is Bader's, with its hydrogens'. A face's anions are those down to 1.2 Å under its outer layer of cations.", "space_group_within_0.05_A": "P-1", "its_cut_leaves_two_like_faces": false, "the_crystal": {"coordination": 6.7, "bond_A": 2.128, "bader_charge_e": 2.66, "anions": ["4 O on 3 cations at 2.09 Å, -1.32 e", "4 O on 4 cations at 2.19 Å, -1.35 e"]}, "layers_of_cations_from_the_top": {"coordination": [5.8, 6.7, 6.7, 5.8], "bond_A": [2.106, 2.121, 2.121, 2.106], "bader_charge_e": [2.63, 2.66, 2.66, 2.63]}, "spacings_between_them_A": [3.164, 3.155, 3.164], "their_changes_from_the_crystal's_percent": [3.8, 3.5, 3.8], "each_face's_anions_and_any_foreign_ones_inside": {"top": ["1 O on 2 cations at 1.98 Å, -1.22 e", "4 O on 3 cations at 2.13 Å, -1.33 e", "2 O on 4 cations at 2.19 Å, -1.36 e"], "bottom": ["1 O on 2 cations at 1.98 Å, -1.22 e", "4 O on 3 cations at 2.13 Å, -1.33 e", "2 O on 4 cations at 2.19 Å, -1.36 e"]}, "cell_A": [[6.811, 0.0, 0.0], [3.406, 6.378, 0.0], [0.0, 0.0, 25.9]], "fractional_positions": {"O": "0.8476 0.7018 0.7305; 0.3387 0.8228 0.7138; 0.2972 0.3307 0.7105; 0.8257 0.3619 0.6914; 0.9360 0.9914 0.6875; 0.5117 0.0072 0.6543; 0.4337 0.5304 0.6475; 0.9598 0.6298 0.6355; 0.1479 0.0929 0.6090; 0.6808 0.1894 0.5950; 0.6047 0.7083 0.5878; 0.2763 0.3551 0.5635; 0.1632 0.7387 0.5579; 0.8393 0.3837 0.5341; 0.7586 0.9069 0.5278; 0.2809 0.0077 0.5140; 0.4849 0.4612 0.4860; 0.0073 0.5619 0.4722; 0.9265 0.0851 0.4658; 0.6027 0.7302 0.4421; 0.4896 0.1138 0.4365; 0.1611 0.7606 0.4122; 0.0851 0.2795 0.4050; 0.6180 0.3760 0.3910; 0.8061 0.8391 0.3645; 0.3322 0.9385 0.3525; 0.2542 0.4617 0.3457; 0.8299 0.4775 0.3124; 0.9402 0.1070 0.3087; 0.4687 0.1381 0.2895; 0.4272 0.6461 0.2862; 0.9184 0.7670 0.2695", "Hf": "0.1216 0.6693 0.6959; 0.1602 0.1217 0.6850; 0.6549 0.6790 0.6767; 0.6163 0.2265 0.6747; 0.4609 0.0408 0.5731; 0.4840 0.5030 0.5648; 0.9539 0.5955 0.5582; 0.9776 0.0492 0.5475; 0.7883 0.4197 0.4525; 0.8120 0.8733 0.4418; 0.2819 0.9658 0.4352; 0.3050 0.4280 0.4269; 0.1496 0.2423 0.3253; 0.1110 0.7899 0.3233; 0.6056 0.3472 0.3150; 0.6444 0.7996 0.3041"}}, "notes_on_the_results": {"doubts": ["This film has left the phase that it was cut from, so its values are those of what it became, and its energy for each area isn't that phase's surface energy. "]}, "run_times": ["a crystal's r²SCAN+rVV10 relaxation in VASP, with steps from PET-MAD, 6 runs (12 atoms): 264 to 519 s each on 8 vCPUs (AMD EPYC).", "a search of the faces with the learned potential PET-MAD, 2 runs (48 atoms): 442 to 1,243 s each on 16 vCPUs (AMD EPYC).", "a film's r²SCAN+rVV10 relaxation in VASP, with steps from PET-MAD, 4 runs (48 atoms): 664 to 2,147 s each on 16 vCPUs (AMD EPYC).", "relaxations with the learned potential PET-MAD (48 atoms): 44 s on 8 vCPUs (Intel Xeon).", "a film's single points in VASP, in r²SCAN+rVV10, r²SCAN, PBEsol and the LDA, with Bader's charges by critic2 (48 atoms): 599 s on 16 vCPUs (AMD EPYC).", "a film's one-shot HSE06 single point in VASP, after one in r²SCAN+rVV10 (48 atoms): 617 s on 16 vCPUs (Intel Xeon).", "a film's HSE06 single point in VASP, after one in r²SCAN+rVV10 (48 atoms): 5,396 s on 32 vCPUs (AMD EPYC).", "a crystal's single points in VASP, in r²SCAN+rVV10, r²SCAN, PBEsol and the LDA, with Bader's charges by critic2, 2 runs (12 atoms): 158 to 302 s each on 8 vCPUs (AMD EPYC, Intel Xeon).", "a crystal's one-shot HSE06 single point in VASP, after one in r²SCAN+rVV10, 3 runs (12 atoms): 135 to 183 s each on 8 vCPUs (AMD EPYC).", "a crystal's HSE06 single point in VASP, after one in r²SCAN+rVV10, 3 runs (12 atoms): 583 to 935 s each on 32 vCPUs (AMD EPYC).", "a crystal's r²SCAN+rVV10 relaxation in VASP, with steps from PET-MAD, 3 runs (12 to 24 atoms): 415 to 482 s each on 16 vCPUs (AMD EPYC).", "a crystal's single points in VASP, in r²SCAN+rVV10, r²SCAN, PBEsol and the LDA, with Bader's charges by critic2 (12 atoms): 176 s on 16 vCPUs (AMD EPYC)."]}